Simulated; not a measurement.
{"formula": "SrInP", "space_group": "P4/nmm", "property": "band gap", "method": {"name": "HSE06, without phonons or spin–orbit coupling, but for the values that name the coupling", "program": "dft", "known_error": "In our tests HSE06 closed several narrow gaps, of up to 0.3 eV, and an optical one of 0.75 eV. A zero can also be false where the real crystal has a lower symmetry."}, "structure": {"origin_choice": 2, "cell": {"a": 4.324, "c": 9.171}, "sites": [["Sr", "2c", 0.25, 0.25, 0.1623], ["In", "2c", 0.25, 0.25, 0.5612], ["P", "2c", 0.25, 0.25, 0.8285]], "relaxed_in": "r²SCAN+rVV10", "starting_structure": "a calculated one from the Alexandria database"}, "values": {"band_gap_eV": 0.0, "band_gap_with_spin_orbit_eV": 0.0}, "ground_state": {"method": "r²SCAN+rVV10", "program": "dft", "energy_above_hull_meV_per_atom": 54, "band_gap_eV": 0.0, "magnetic_order": "none"}, "notes_on_the_results": {"notes": ["When HSE06 is made self-consistent with spin–orbit coupling, there is still no gap."]}, "run_times": {"this_property": ["HSE06 single point with band energies (6 atoms, 147 k-points, bands at 5 k-points): 42 s on 16 vCPUs (AMD EPYC).", "r²SCAN+SOC single point with band energies (6 atoms, 192 k-points, with a search for the band edges over many further k-points): 9 s on 16 vCPUs (AMD EPYC).", "HSE06+SOC single point with band energies (6 atoms, 147 k-points, bands at 2 k-points): 1.9 min on 16 vCPUs (AMD EPYC).", "r²SCAN single point, 2 runs (6 atoms): 6 s (64 k-points) and 10 s (512 k-points) on 4 vCPUs (AMD EPYC).", "r²SCAN single point with band energies (6 atoms, 294 k-points, bands at 144 k-points): 13 s on 4 vCPUs (AMD EPYC).", "Together these used 46 vCPU-minutes."]}}